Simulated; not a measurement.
{"formula": "La6ScIn", "space_group": "P4/mmm", "property": "plasma frequency and Fermi velocity", "method": {"name": "r²SCAN", "program": "The DFT code and BoltzTraP2 26.3.1", "known_error": "In our tests on 28 metals, its plasma frequencies missed the measured ones by 13% in the median and were mostly too high, most of all in the magnets Fe and FeSn, at 1.7 and 2.6 times the measured."}, "notes": ["BoltzTraP2 interpolated the bands from 1885 irreducible k-points. The sums over the Fermi surface are at 300 K, without spin–orbit coupling. The plasma frequency is Drude's, unscreened. All electrons are taken to have one mean free path λ, which isn't calculated. Correlations that make electrons heavier are left out.", "These are the figures of the magnetic order that is given, and can change much with that order."], "caution": "The crystal's structure or ground state is in some doubt; see the notes after the results.", "values": {"plasma_frequency_eV": 2.17, "rms_fermi_velocity_1e5_m_per_s": 2.39, "resistivity_times_mean_free_path_1e-16_ohm_m2": 26.9}, "structure": {"cell": {"a": 5.123, "c": 10.301}, "sites": [["La", "1a", 0, 0, 0], ["La", "1b", 0, 0, 0.5], ["La", "4i", 0, 0.5, 0.2525], ["Sc", "1c", 0.5, 0.5, 0], ["In", "1d", 0.5, 0.5, 0.5]], "relaxed_in": "r²SCAN", "starting_structure": "a calculated one from the Alexandria database"}, "ground_state": {"method": "r²SCAN", "program": "dft", "energy_above_hull_meV_per_atom": 40, "magnetic_order": "antiferromagnetic"}, "notes_on_the_results": {"notes": ["On their own k-mesh, these sums have 1.07 states per eV and atom at the Fermi level.", "The resistivity times λ is 27.0 × 10⁻¹⁶ Ω m² in the ab plane and 26.8 along c, with a harmonic mean of 26.9.", "The remaining notes are on the crystal's structure and ground state.", "Only some starts reach its moments, and DFT often gives such a metal moments that the real one lacks, so this one's may not be real."]}, "run_times": {"this_property": ["r²SCAN single point with band energies, 14 runs (16 atoms, 200 k-points, spin-polarised): from 92 s (bands at 20 k-points) to 4.1 min (bands at 320 k-points) on 16 vCPUs (AMD EPYC), summing to 40 min.", "BoltzTraP2, band interpolation and Boltzmann transport, 6 runs (16 atoms, 30 bands): from 3 s (20 irreducible k-points) to 49 s (1,885 irreducible k-points) on 4 vCPUs, summing to 74 s.", "Together these used 11 vCPU-hours."]}}